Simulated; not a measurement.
{"formula": "Si2ON2", "space_group": "Cmc2_1", "property": "point defect", "of": {"defect": "Co on Si's site"}, "method": {"name": "DD-RSH-CAM supercell at one k-point, with the atoms relaxed from where r²SCAN left them after a search in PBEsol, and corrected for its size, with r²SCAN's changes of energy in a larger supercell of 160 atoms", "program": "VASP 6.6.1, with our DFT code for the band gap and the permittivities, and pydefect 0.10.1 for the correction", "known_error": "Only four levels of V to Ni in semiconductors were checked, which were 0.5 eV from measured ones on average and up to 1.2; those tests had no larger supercell and no relaxation in the hybrid. This method failed a later check on 3d metals on a host atom's site, though it would have passed without the cases in Ge. It missed 4 of 13 measured levels, and we allowed at most a fifth. With each missed one put at a band edge, it was off by 27% of the gap on average, and a guess of mid-gap by 28%. That leaves out 32 more, which it hadn't settled or hadn't been run for. Of the 8 in hosts other than Ge it missed 1, and was off by 19%, against that guess's 23%."}, "notes": ["Charges from +3 to −3 were calculated, in a supercell of 80 atoms whose images lie 10.5 Å apart. There, at one mean-value k-point, away from Γ, VASP relaxed 61 defect structures with PBEsol, and then, with r²SCAN, the best at each charge that the defect held. A relaxation stops, often at its first step in the second functional, once it is predicted to gain under 4 meV more in the first or 8 meV in the second, and that gain is counted. One that runs out of steps may have up to 50 meV left. The size correction (after Kumagai and Oba) uses a static permittivity of 5.3 to 6.4 by axis.", "Only the nearest neighbours are listed, so longer bonds may be left out.", "In our tests on nine oxides of Zn, Cd or main-group metals, DD-RSH-CAM's gap was always wider than the measured one, by 0.7 eV on average. So this gap may be too wide, and levels may lie nearer one edge or both than is given.", "The remaining notes are on the crystal's structure and ground state.", "The gap in r²SCAN is typically 20 to 30% too narrow, by our tests."], "caution": "Some of these results are doubtful; see the notes after them.", "values": {"host_band_gap_eV": 8.13, "stable_charges": null, "transition_levels": [{"charges": "+2/0", "above_valence_band_eV": null, "below_conduction_band_eV": null}, {"charges": "0/-1", "above_valence_band_eV": null, "below_conduction_band_eV": null}, {"charges": "-1/-2", "above_valence_band_eV": null, "below_conduction_band_eV": null}]}, "structure": {"cell": {"a": 8.885, "b": 5.501, "c": 4.856}, "sites": [["Si", "8b", 0.1768, 0.1506, 0], ["O", "4a", 0, 0.2108, 0.0513], ["N", "8b", 0.2183, 0.1241, 0.6552]], "relaxed_in": "r²SCAN", "starting_structure": "a measured one from the Crystallography Open Database"}, "ground_state": {"method": "r²SCAN", "program": "our DFT code", "energy_above_hull_meV_per_atom": 0, "magnetic_order": "none"}, "notes_on_the_results": {"notes": ["VASP then relaxed the perfect cell and seven of the defect's structures in DD-RSH-CAM, on the same lattice. The perfect cell's atoms moved by up to 0.10 Å, which gained 0.27 eV, and the defect's structures were given the same moves beforehand. The valence-band top is the perfect cell's highest level, moved by r²SCAN's step from its k-point to the true top. The gap of 8.13 eV is DD-RSH-CAM's by our DFT code on r²SCAN's structure, less the 0.11 eV by which relaxing narrowed it at the cell's k-point. DD-RSH-CAM's share of exact exchange falls from 100% at short range to 31% at long range, which is the inverse of the crystal's electronic permittivity, and is half way between at 0.3 Å.", "At a charge of +1 it was run only without spin, between two states that have spin. So a lower state there may have been missed, and the level that skips it isn't settled.", "With r²SCAN, VASP also relaxed the states that are stable or nearly so in a larger supercell, of 160 atoms whose images lie 13.2 Å apart, and corrected them likewise. That changed their energies by −0.06 eV at +1, −0.03 eV at 0, −0.07 eV at −1, −0.16 eV at −2 and −0.10 eV at −3. DD-RSH-CAM wasn't run in that cell, and its energies at those charges are given the same changes.", "As the Fermi level rises through the gap, the defect's charge seems to go from +2 to 0, then −1, then −2. (+2/0) isn't settled, and came out 0.57 eV above the valence-band top and 7.56 eV below the conduction-band bottom. It takes more than one electron at once (negative U), and there the charge +1 lies 2.99 eV higher. (0/−1) isn't settled, and came out 2.13 eV above the valence-band top and 6.01 eV below the conduction-band bottom. (−1/−2) isn't settled, and came out 4.41 eV above the valence-band top and 3.72 eV below the conduction-band bottom.", "Counting from the valence-band top, the study from r²SCAN's energies, in HSE06's gap of 6.6 eV, has (+1/0) at 0.71 eV; (0/−1) at 1.96 eV; (−1/−2) at 3.91 eV. That puts (+1/0) 5.90 eV, (0/−1) 4.65 eV and (−1/−2) 2.70 eV below HSE06's conduction-band bottom.", "At a charge of −1, with four unpaired electrons and 88% of the atoms' spin on one Co, it has 1 O at 1.77 Å and 3 N at 1.88 Å, where Si had 1 O at 1.61 Å and 3 N at 1.72 Å. At a charge of −2, with three unpaired electrons and 97% of the atoms' spin on one Co, it has 1 O at 1.86 Å and 3 N at 1.96 Å, where Si had 1 O at 1.61 Å and 3 N at 1.72 Å. At a charge of 0, with five unpaired electrons and 73% of the atoms' spin on one Co, it has 1 O at 1.75 Å and 3 N at 1.82 to 1.99 Å, where Si had 1 O at 1.61 Å and 3 N at 1.72 Å. At a charge of +2, with one unpaired electron and 48% of the atoms' spin on one Co, it has 1 O at 1.87 Å and 3 N at 1.91 to 1.95 Å, where Si had 1 O at 1.61 Å and 3 N at 1.72 Å.", "The defect's own relaxation in DD-RSH-CAM gained 1.74 eV at +3, 1.77 eV at +2, 0.09 eV at +1, 0.53 eV at 0, 0.03 eV at −1, 0.06 eV at −2 and 0.35 eV at −3.", "The following capture's numbers are only for information, and aren't settled, since its level isn't. At a charge of −2 the defect can capture a hole from the valence-band top, which frees 4.41 eV. The atoms then move, by 1.5 amu^½ Å in mass-weighted distance, and give 0.95 eV to phonons, so the emission peaks at 3.46 eV. Of that relaxation, 0.30 eV is the correction for the cell's size, mostly for the ions' polarisation beyond it. The motion and its forces are only those within the cell. By the forces that set off that motion, the phonons' mean energy is 109 meV, and so the Huang–Rhys factor is 8.7. That makes the band 0.76 eV wide at half its height in the cold, and 0.77 eV at 300 K. The two states' parabolas cross 3.1 eV up, which is the classical barrier to capture without light. Any error in DD-RSH-CAM's gap passes into these energies.", "Where Co has a partly filled d or f shell, its levels are less sure, since its starting structures and spins come from semilocal functionals, and a hybrid too can misplace such a shell. At a charge of +2 the host's own atoms have taken moments in the hybrid, which the runs without spin lack. That can make it far too stable, so these levels and energies can't be trusted.", "The functionals r²SCAN and HSE06 agree that this defect can turn positive (a donor level) or negative (an acceptor level), and that it is stable at a charge of +1, 0, −1 and −2. A level counts here however deep it is, and needn't dope the crystal. The defect has no settled list of charges in DD-RSH-CAM. Of the levels that can be compared, (+1/0) differs most: r²SCAN and HSE06 put it 11% and 0% of the way up their gaps, and differ by 11% of the gap. Levels that aren't settled in DD-RSH-CAM are left out of this comparison, and the functionals may differ more on those. These results aren't independent: each hybrid starts from r²SCAN's structures and spins and tries no other charge, and r²SCAN takes HSE06's band edges.", "Across a series of dopants on Si's site in this crystal, r²SCAN, HSE06 and DD-RSH-CAM mostly agree on the trend of the levels that all three give as values. Among 9 dopants, 36 pairs of those levels have the same charges and lie at least 5% of the gap apart in some functional, and all three put 34 of these pairs in the same order. That leaves out any level that one of them doesn't settle, on which they may agree less. On whether a dopant can turn positive, negative, both or neither anywhere in the gap, they agree for 6 of the 7 whose stable charges all three give."]}, "run_times": {"this_property": ["Our DFT code, r²SCAN DFPT permittivity and Born charges with their ground state (10 atoms, 72 k-points, further k-points of its own for the field's response): 9 s on 4 vCPUs (AMD EPYC).", "Our DFT code, RPA@r²SCAN dielectric matrix at one q-point with its ground state (10 atoms, 6 k-points, 1,065 empty bands, 150 eV screening cutoff): 17 s on 16 vCPUs (AMD EPYC).", "Our DFT code, DD-RSH-CAM single point (10 atoms, 60 k-points): 16 s on 16 vCPUs (AMD EPYC).", "Our DFT code, DD-RSH-CAM's screened stand-in single point with band energies (10 atoms, 60 k-points, bands at 2 k-points): 23 s on 16 vCPUs (AMD EPYC).", "Our DFT code, r²SCAN single point (10 atoms, 72 k-points): 4 s on 4 vCPUs (AMD EPYC).", "Our DFT code, HSE06 single point with band energies (10 atoms, 60 k-points, bands at 2 k-points): 28 s on 16 vCPUs (AMD EPYC).", "Our DFT code, r²SCAN single point with band energies (10 atoms, 180 k-points, bands at 4 k-points): 5 s on 4 vCPUs (AMD EPYC).", "Our DFT code, r²SCAN DFPT Γ-point phonons, permittivity and Born charges with their ground state (10 atoms, 72 k-points, further k-points of its own for the field's response): 14 s on 16 vCPUs (AMD EPYC).", "pydefect, finite-size charge corrections, 79 runs: 1 to 3 s each on 4 vCPUs, summing to 2.8 min.", "Its runs, timed or not, include those on the perfect crystal, and the semilocal search for the defect's structures."]}}